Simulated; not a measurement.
{"formula": "RbGdBeF6", "space_group": "P2_1/m", "property": "refractive index and optical absorption", "method": {"name": "r²SCAN by independent particles, moved to HSE06's gap, without excitons, local fields, phonons or spin–orbit coupling", "program": "dft", "known_error": "We have no test on magnets, and in our tests on 54 other crystals with direct gaps over 1.2 eV, it missed the refractive index measured below the gap by 3% on average."}, "notes": ["In a magnet one shift for all transitions is crude, and those within an ion's own shell, which colour many such crystals, are missing. r²SCAN misplaces the f levels of Gd, so the transitions from or to them are unreliable.", "The onsets rest on HSE06's gap, which is too narrow in such halides, and leave out excitons, which lower a real edge and so take back part of that error. In our tests on five, that gap lay from 1.5 eV under the measured edge of absorption to 0.3 above it.", "Coordinates of k are in the reciprocal axes of the conventional cell.", "The remaining notes are on the crystal's structure and ground state.", "The gap of a halide in r²SCAN is typically 25 to 35% too narrow, by our tests.", "r²SCAN can choose the wrong magnetic order, or give one to a crystal that really has none."], "caution": "The crystal's structure or ground state is in some doubt; see the notes after the results.", "structure": {"cell": {"a": 6.457, "b": 5.927, "c": 7.236, "beta": 113.41}, "sites": [["Rb", "2e", 0.0815, 0.25, 0.218], ["Gd", "2e", 0.3896, 0.25, 0.8195], ["Be", "2e", 0.7673, 0.25, 0.5341], ["F", "2e", 0.5652, 0.25, 0.5949], ["F", "2e", 0.9901, 0.25, 0.7273], ["F", "4f", 0.2372, 0.5391, 0.5945], ["F", "4f", 0.3185, 0.5018, 0.0305]], "relaxed_in": "r²SCAN", "starting_structure": "a guess, made by putting other elements into another crystal's structure, and relaxing or resizing it with learned potentials"}, "values": {"refractive_index_at_long_wavelengths": 1.44, "electronic_permittivity": 2.08, "refractive_index_at_589_nm": 1.45, "refractive_index_at_589_nm_by_polarisation": {"at 53° from a": 1.44, "at 29° from c": 1.45, "along b": 1.45}, "birefringence_at_long_wavelengths": 0.011, "birefringence_at_589_nm": 0.011, "abbe_number": 130, "onset_of_direct_absorption_at_1_per_μm_eV": 9.84, "onset_above_band_gap_eV": 0.21, "onset_of_direct_absorption_at_10_per_μm_eV": 9.98, "direct_absorption_at_589_nm_per_μm": 0, "efficiency_of_an_ideal_solar_cell_0.5_μm_thick_by_direct_absorption_percent": 0.0}, "ground_state": {"method": "r²SCAN", "program": "dft", "energy_above_hull_meV_per_atom": 0, "magnetic_order": "ferromagnetic", "kind_of_order_is_decided_in_this_method": false}, "notes_on_the_results": {"notes": ["Every transition is moved up by 2.95 eV, which makes the least direct gap 9.73 eV, as in HSE06. The band gap in HSE06 is 9.63 eV, and without phonons nothing is absorbed between the two.", "The transition across r²SCAN's least direct gap, at the zone-boundary point k = (0.5, 0, −0.5), is forbidden or nearly so: its Kane energy 2|p|²/m is under 0.01 eV. The first transition at that point whose mean Kane energy is 1 eV or more lies 1.61 eV higher.", "The polarisations' onsets lie close together: their spread, from where one reaches 1 per μm to where all do, is 0.03 eV.", "Up to 17 eV, the mean ε₂, smoothed by 0.1 eV, has peaks of 0.38 at 10.1 eV, 0.69 at 11.6 eV, 1.8 at 12.9 eV and 2.5 at 14.2 eV.", "The remaining notes are on the crystal's structure and ground state.", "The magnetic order is undecided, since the lowest states are too close to rank with confidence.", "The gap depends on the order: in r²SCAN and on the same k-points, another state, with opposed spins and no net moment, has a gap that is 0.07 eV wider."]}, "run_times": {"this_property": ["HSE06 single point with band energies (18 atoms, 24 k-points, bands at 6 k-points, spin-polarised): 19 s on 16 vCPUs (AMD EPYC).", "r²SCAN single point with independent-particle optics (18 atoms, 150 k-points, 75-point k-mesh for the optics, 165 bands, k·p interpolation between the k-points, spin-polarised): 66 s on 16 vCPUs (Intel Xeon).", "r²SCAN single point with independent-particle optics (18 atoms, 150 k-points, 1 k-point for the optics, 65 empty bands, spin-polarised): 45 s on 16 vCPUs (AMD EPYC).", "Together these used 35 vCPU-minutes."]}}